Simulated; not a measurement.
{"formula": "LaYBiO2", "space_group": "I4/mmm", "property": "random alloy", "of": {"alloy": "(La1-xYx)2BiO2", "x": 0.5}, "method": {"name": "r²SCAN on a special quasirandom cell of 60 atoms, at 0 K and without the entropy of mixing", "program": "The DFT code, and icet 4.0 for the arrangement", "known_error": "We have no test on such alloys, and in our tests on eight alloys of two metals, the mixing energy missed the measured or fitted one by 17 meV per atom on average, and by 48 in Cu–Au."}, "notes": ["Neither end member was found to have moments, and the cell was calculated without spin.", "The distances are means over each shared site's 4 nearest atoms.", "Our list of phases has no other structure of this formula, so none was compared."], "structure": {"cell": {"a": 3.982, "c": 13.914}, "sites": [[{"La": 0.5, "Y": 0.5}, "4e", 0, 0, 0.3327], ["Bi", "2a", 0, 0, 0], ["O", "4d", 0, 0.5, 0.25]], "relaxed_in": "r²SCAN", "starting_structure": "one between the relaxed La2BiO2 and Y2BiO2, both begun in the structure of La2BiO2, which is a calculated one from the Materials Project"}, "values": {"mixing_energy_meV_per_atom": 6.0, "interaction_parameter_eV_per_shared_site": 0.06, "formation_energy_eV_per_atom": -2.93, "density_g_per_cm3": 7.06, "volume_Å3_per_atom": 22.07, "volume_above_vegards_law_percent": 0.8, "mean_nearest_neighbour_distances_Å": {"La–O": 2.37, "Y–O": 2.23}}, "ground_state": {"method": "r²SCAN", "program": "dft", "energy_above_hull_meV_per_atom": 6}, "notes_on_the_results": {"notes": ["By a learned potential, La2BiO2 would distort in this structure and gain 10 meV per atom. Its energy and volume leave that out, while the alloy's cell was free to distort, so the mixing energy may be too low, and the departure from Vegard's law may be the distortion's.", "The mixing energy takes the end members on the cell's own k-points, and would be 6.0 meV per atom with them on their usual meshes. In our tests on small cells of metals, the k-points left errors of up to 4 meV per atom in the mixing energy.", "The structure is the supercell's average, in La2BiO2's symmetry, and the atoms lie up to 0.46 Å from its sites. A learned potential took the relaxation's first steps, and DFT finished it.", "The formation energy is relative to double hcp La, hcp Y (ferromagnetic in r²SCAN, unlike the real metal; the moments lower it by about 40 meV per atom), rhombohedral Bi and O₂ molecules."]}, "run_times": {"this_property": ["r²SCAN single point, 12 runs (5 atoms): from 6 s (288 k-points, light settings) to 28 s (960 k-points) on 4 vCPUs, summing to 2.3 min.", "r²SCAN single point (60 atoms, 80 k-points): 3.1 min on 16 vCPUs (AMD EPYC).", "r²SCAN relaxation, 3 runs: from 6 s (5 atoms, 400 k-points, spin-polarised, 5 steps) to 3.0 min (60 atoms, 36 k-points, 4 steps) on 16 vCPUs (AMD EPYC), summing to 3.3 min.", "r²SCAN relaxation (5 atoms, 400 k-points, 6 steps): 12 s on 4 vCPUs (AMD EPYC).", "r²SCAN single point with band energies, 2 runs (5 atoms, 400 k-points): 11 s (bands at 172 k-points) and 14 s (bands at 210 k-points) on 4 vCPUs (AMD EPYC).", "r²SCAN single point with density of states (5 atoms, 147 k-points, 1,176-point k-mesh for the density of states): 10 s on 4 vCPUs (AMD EPYC).", "r²SCAN+SOC single point with density of states (5 atoms, 147 k-points, 1,176-point k-mesh for the density of states): 9 s on 16 vCPUs (AMD EPYC).", "The learned potential PET-MAD, first guess at the structure, which DFT may not use (5 atoms): 15 s on 4 vCPUs (AMD EPYC).", "The learned potential PET-MAD, relaxations of the shaken end members, with the choice of their supercell (60 atoms): 72 s on 4 vCPUs (AMD EPYC).", "icet and the learned potential PET-MAD, search for a special quasirandom structure, and its relaxation to start DFT from (60 atoms): 34 s on 4 vCPUs (AMD EPYC).", "r²SCAN relaxation, unconverged (60 atoms, 36 k-points, 7 steps): 10 min on 16 vCPUs (AMD EPYC).", "Together these used 4.9 vCPU-hours.", "Of these, the runs added for a random alloy's supercell (methods run: r²SCAN, a learned potential) used 4.8 vCPU-hours.", "A calculation may also rest on runs that weren't added for it.", "Its runs, timed or not, include those on its pure end members."]}}